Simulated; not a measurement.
{"formula": "BaMgMnS3", "space_group": "Cmcm", "property": "magnetic ground state among collinear orders", "method": {"name": "r²SCAN", "program": "dft", "known_error": "On insulators without a U in our tests, it told rightly whether a magnet has a net moment or is an antiferromagnet in 124 of 135, missed measured ordered moments by 0.4 μB on average, and gave an order to 9 of 22 that really have none. Its competing phases and elements may have used any of our builds. Put on one zero, their energies agreed within 0.13 meV per atom in nine of ten, but about one magnetic run in fifty ended in another state."}, "notes": ["The moments are spins alone, and a site's is that within a sphere whose radius is about 0.4 of its atom's shortest bond.", "A label such as S2 counts that element's sites, in the structure's order."], "caution": "Some of these results are doubtful; see the notes after them.", "values": {"magnetic_order": "antiferromagnetic", "kind_of_order_is_decided_in_this_method": true, "net_moment_μB_per_formula_unit": 0.0, "site_moments_μB": {"Mn": [4.0, -4.0], "S2": [0.06, -0.06]}, "list_of_orders": [{"order": "the ground state's order (spins opposed in all of the Mn–Mn pairs at 4.07 Å, none at 4.98 Å and half at 7.14 Å)", "energy_meV_per_magnetic_atom": -80}, {"order": "spins opposed in all of the Mn–Mn pairs at 4.07 Å, half at 4.98 Å and half at 7.14 Å", "energy_meV_per_magnetic_atom": -79}, {"order": "spins opposed in all of the Mn–Mn pairs at 4.07 Å, all at 4.98 Å and half at 7.14 Å", "energy_meV_per_magnetic_atom": -79}, {"order": "spins opposed in none of the Mn–Mn pairs at 4.07 Å, all at 4.98 Å and none at 7.14 Å", "energy_meV_per_magnetic_atom": -35}, {"order": "parallel spins", "energy_meV_per_magnetic_atom": 0}]}, "structure": {"cell": {"a": 4.037, "b": 13.673, "c": 9.859}, "sites": [["Ba", "4c", 0, 0.2517, 0.25], ["Mg", "4a", 0, 0, 0], ["Mn", "4c", 0, 0.5276, 0.25], ["S", "4c", 0, 0.9345, 0.25], ["S", "8f", 0, 0.3733, 0.5555]], "relaxed_in": "r²SCAN", "starting_structure": "a calculated one from the Open Quantum Materials Database"}, "ground_state": {"method": "r²SCAN", "program": "dft", "energy_above_hull_meV_per_atom": 51}, "notes_on_the_results": {"notes": ["By their coarse meshes of k-points, the list's energies can be several meV off.", "Spins are opposed in all of the Mn–Mn pairs at 4.04 Å and in none at 4.99 Å. The spins form alternating (110) layers, 3.9 Å apart.", "This is the lowest state found from nine collinear starts. The list's distances and energies, per Mn, are from rougher runs with fewer k-points, on the structure relaxed from parallel spins. With the two compared states relaxed and with the full k-points, this state lies 84 meV per Mn below parallel spins. The list leaves out further states, from −34 up.", "Without a U, the gap in r²SCAN of a compound with moments on an open d shell can be several times too narrow."]}}